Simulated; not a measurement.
{"formula": "Ti5Si3", "space_group": "P6_3/mcm", "property": "relaxed structure and ground state", "method": {"name": "r²SCAN", "program": "ABINIT 10.8.3", "in_general": "The crystal is relaxed with density functional theory in ABINIT, a plane-wave PAW code, using r²SCAN, a meta-GGA functional, with spin. DFT starts from a learned potential's guess (PET-MAD or PET-OMat) where that lies near the starting structure, and from the starting structure too where the guess goes far. A few collinear magnetic orders are tried wherever a moment survives, and the relaxation keeps the starting symmetry unless such an order lowers it. All this is at 0 K, for perfectly ordered crystals, without zero-point energy, spin–orbit coupling, a Hubbard U or long-range dispersion forces. ABINIT's PAW files are the JTH set, which was made with PBE."}, "values": {"volume_Å3_per_atom": 15.41, "density_g_per_cm3": 4.36, "formation_energy_eV_per_atom": -0.797, "band_gap_eV": 0.0, "magnetic_order": "none"}, "structure": {"cell": {"a": 7.453, "c": 5.126}, "sites": [["Ti", "4d", "1/3", "2/3", 0], ["Ti", "6g", 0.2512, 0, 0.25], ["Si", "6g", 0.6082, 0, 0.25]], "relaxed_in": "r²SCAN", "starting_structure": "a measured one from the Crystallography Open Database", "before_relaxation": {"space_group": "P6_3/mcm", "cell": {"a": 7.465, "c": 5.162}, "sites": [["Ti", "4d", "1/3", "2/3", 0], ["Ti", "6g", 0.23, 0, 0.25], ["Si", "6g", 0.6, 0, 0.25]]}}, "measured": ["Measured at an unlisted temperature: a = 7.465 Å and c = 5.162 Å (Journal of Metals 3, 772, 1951; COD 1541130). The relaxed volume is 1.0% smaller. In the measured cell, the relaxed fractional coordinates put every atom within 0.16 Å of its measured place."], "notes_on_the_results": {"notes": ["Relaxed Ti₅Si₃: space group P6_3/mcm, 16 atoms in the primitive cell, 15.41 Å³ per atom, 4.36 g/cm³", "Neighbours: Ti1 has 8 Ti (2 at 2.56 and 6 at 3.12 Å) and 6 Si at 2.63 Å. Ti2 has 5 Si (2 at 2.56, 1 at 2.66 and 2 at 2.77 Å) and 10 Ti (4 at 3.12, 4 at 3.17 and 2 at 3.24 Å). Si has 9 Ti at 2.56 to 2.77 Å. The shortest Si–Si distance is 3.03 Å.", "Formation energy: −0.797 eV per atom, from ω-Ti (space group P6/mmm, lower in r²SCAN than its usual form) and Si (space group Fd-3m).", "Magnetism: no moments. No lower state came from starting with parallel spins. The first, coarse run had moments, which died in the relaxation.", "Band gap (r²SCAN): none, so it is a metal. The density of states at the Fermi level, averaged over about 0.1 eV, is 0.50 per eV per atom."]}, "run_times": {"this_calculation": ["ABINIT, r²SCAN single point, 4 runs (16 atoms): from 9.7 min (150 k-points, light settings) to 14 min (216 k-points) on 16 vCPUs, summing to 48 min.", "The learned potential PET-OMat, finite-difference Hessian to precondition DFT's relaxation, 3 runs (16 atoms): 9 to 11 s each on 4 vCPUs (AMD EPYC), summing to 29 s.", "ABINIT, r²SCAN relaxation, 3 runs (16 atoms): from 30 min (216 k-points, 2 steps) to 81 min (96 k-points, spin-polarised, 3 steps) on 16 vCPUs, summing to 3.0 h.", "ABINIT, r²SCAN single point with band energies (16 atoms, 216 k-points, bands at 68 k-points): 37 min on 16 vCPUs (AMD EPYC).", "Together these used 71 vCPU-hours."]}}